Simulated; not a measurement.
{"formula": "Ti2Nb5Ru", "space_group": "Pbam", "property": "Mössbauer parameters", "of": {"nucleus": "99Ru"}, "method": {"name": "r²SCAN", "program": "dft", "known_error": "In our tests its isomer shifts missed 11 measured ones by 0.06 mm/s on average, of a range of 1.9."}, "notes": ["The parameters are for atoms at rest. Velocities are for the γ ray of 89.4 keV. The coupling is eQVzz, for the excited level's tabulated quadrupole moment Q of +231 mb (Stone, IAEA, INDC(NDS)-0833, 2021).", "The isomer shift is against Ru metal, from the density at the nucleus by a straight line that is fitted to the measured shifts of 11 sites. Four of those are complex ions, which we calculated in salts of our own choice. We haven't compared this nucleus's calculated couplings with measured ones."], "structure": {"cell": {"a": 6.516, "b": 13.052, "c": 3.204}, "sites": [["Ti", "4g", 0.222, 0.3827, 0], ["Nb", "2b", 0, 0, 0.5], ["Nb", "4g", 0.2413, 0.1238, 0], ["Nb", "4h", 0.0232, 0.7512, 0.5], ["Ru", "2d", 0, 0.5, 0.5]], "relaxed_in": "r²SCAN", "starting_structure": "a calculated one from the Alexandria database"}, "values": {"sites": {"Ru": {"isomer_shift_mm_per_s": 0.02, "quadrupole_coupling_mm_per_s": -0.56, "Vzz_1e21_V_per_m2": -7.23, "asymmetry": 0.56, "Vzz_axis": "at 87° to its shortest bond (to Ti)"}}}, "ground_state": {"method": "r²SCAN", "program": "dft", "energy_above_hull_meV_per_atom": 73, "magnetic_order": "none"}, "notes_on_the_results": {"notes": ["By Löwdin's projections, Ru's d orbitals hold 7.36 electrons, and dxy + dx²−y² − (dxz + dyz)/2 − dz² is +0.04, with z along the axis of Vzz. These counts move charge from anions to cations, so they compare only between sites with like neighbours, and to about 0.03 electron. A positive imbalance makes Vzz more positive, but uneven p orbitals, which aren't counted, often outweigh it."]}, "run_times": {"this_property": ["r²SCAN single point with electric field gradients, 2 runs (16 atoms): 9 s (324 k-points) and 13 s (704 k-points) on 16 vCPUs (AMD EPYC).", "r²SCAN single point (16 atoms, 324 k-points): 11 s on 16 vCPUs (AMD EPYC).", "Together these used 8.8 vCPU-minutes."]}}